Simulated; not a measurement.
{"formula": "BaScAu2Sb2", "space_group": "P-3m1", "property": "orbital make-up of the electronic states", "method": {"name": "r²SCAN+rVV10, with Löwdin's projections of the states", "program": "our DFT code", "known_error": "In our tests on 61 crystals, our DFT code and VASP agreed within 0.05 eV on a centre and 1 point on a share nine times in ten, but another choice of orbitals often changes a share by 10 to 60% of itself, and typically moves a centre by 0.1 eV, or by 0.3 for an early metal's d and 0.7 for a metal's p."}, "notes": ["Our DFT code projects the states on free atoms' orbitals, made orthogonal by Löwdin's method, and our own script averages over energy, so counts and shares are approximate.", "A shell's centre is the mean energy of the middle 80% of its filled states, over all its element's atoms, and its marks are the means around their 10% and 90% points. Its count includes its share of the bonds, so a formally empty shell has one too.", "Energies are from the Fermi level, and states are counted down to −12 eV, or −17 for Ba 5p, Sc 3d, Sb 5s and Sb 5p. A shell may have gaps between its marks, so its centre is a mean and needn't be a level. Weight in a distant band can pull a mark far out, and the centre too.", "Densities of states are of both spins, and are converged to about 5%, except beside narrow peaks and in dips. Those at the Fermi level are averaged over about 0.1 eV, so beside a steep edge they take in its tail.", "The rest of the states lies in shells that aren't named, such as most elements' outer s, or in no orbital, as between the atoms. Most metals' empty p shells aren't projected on, so their neighbours' counts and shares take in part of that weight.", "The empty d shell of Ba is projected on for the shares, and not for the counts.", "The d shells of Ba and Sc are wide enough to take in part of the neighbours' states, so their weight in the filled states and at the Fermi level can be too high.", "These states are calculated without spin–orbit coupling, which would split Au 5d, Ba 5p and Sb 5p."], "values": {"filled_shells": {"Ba 5p": {"electrons_per_atom": 6.0, "centre_eV": -14.44, "lower_mark_eV": -14.6, "upper_mark_eV": -13.9}, "Sc 3d": {"electrons_per_atom": 1.9, "centre_eV": -2.5, "lower_mark_eV": -6.9, "upper_mark_eV": -0.1}, "Au 5d": {"electrons_per_atom": 9.7, "centre_eV": -5.55, "lower_mark_eV": -6.5, "upper_mark_eV": -4.1}, "Sb 5s": {"electrons_per_atom": 1.7, "centre_eV": -10.24, "lower_mark_eV": -11.3, "upper_mark_eV": -4.8}, "Sb 5p": {"electrons_per_atom": 4.2, "centre_eV": -3.59, "lower_mark_eV": -6.7, "upper_mark_eV": -1.4}}, "states_at_the_fermi_level_per_eV_per_atom": 0.55, "mean_states_per_eV_per_atom_in_ranges_from_the_fermi_level": {"−1.5 to 0 eV": 0.27, "−0.3 to 0 eV": 0.39, "0 to 0.3 eV": 0.68, "0 to 1.5 eV": 0.79}, "shares_at_the_fermi_level_percent": {"Sc 3d": 48, "Ba 5d": 19, "Sb 5p": 13, "Au 5d": 4, "Sb 5s": 1, "the rest": 15}, "states_at_the_fermi_level_per_eV_per_atom_of_its_element": {"Ba 5d": 0.64, "Sc 3d": 1.59, "Au 5d": 0.069, "Sb 5s": 0.02, "Sb 5p": 0.22}}, "structure": {"cell": {"a": 4.63, "c": 8.331}, "sites": [["Ba", "1a", 0, 0, 0], ["Sc", "1b", 0, 0, 0.5], ["Au", "2d", "1/3", "2/3", 0.3385], ["Sb", "2d", "1/3", "2/3", 0.7301]], "relaxed_in": "r²SCAN+rVV10", "starting_structure": "a calculated one from the Alexandria database"}, "ground_state": {"method": "r²SCAN+rVV10", "program": "our DFT code", "energy_above_hull_meV_per_atom": 92, "magnetic_order": "none"}, "notes_on_the_results": {"notes": ["Within 1.5 eV of the Fermi level the density of states, per eV and atom and averaged over about 0.1 eV, is highest (1.56) at +1.35 eV. Within 1.5 eV of the Fermi level it is lowest (0.094) at −0.75 eV."]}, "run_times": {"this_property": ["Our DFT code, r²SCAN+rVV10 single point with density of states, 2 runs (6 atoms, 405 k-points, 2,048-point k-mesh for the density of states): 9 to 10 s each on 16 vCPUs (AMD EPYC).", "Of these, the runs added for the analysis of the shells (methods run: r²SCAN+rVV10) used 2.7 vCPU-minutes.", "Of these, the runs added for the analysis of the Fermi level (methods run: r²SCAN+rVV10) used 2.4 vCPU-minutes.", "A calculation may also rest on runs that weren't added for it."]}}